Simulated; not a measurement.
{"formula": "Ag2CdSnSe4", "space_group": "I-42m", "property": "electric field gradients and quadrupole couplings", "method": {"name": "r²SCAN+rVV10", "program": "dft", "known_error": "In our tests on 74 crystals, 83 quadrupole couplings of various elements lay typically 10% from the measured ones, and within 25% four times in five, though small ones can be far off."}, "notes": ["The gradients are for atoms at rest. Vzz is the tensor's principal value of largest size.", "Spin–orbit coupling is left out, which can move the gradients at and beside Sn. In our tests it moved some heavy elements' by next to nothing, and Bi's in Bi₂Se₃ by over half.", "The remaining notes are on the crystal's structure and ground state.", "The ground state's two gaps alone don't show whether spin–orbit coupling has inverted the bands.", "r²SCAN+rVV10 puts Cu's and Ag's filled d levels too high, so such a compound's gap is typically 0.6 to 1.1 eV too narrow, and can close."], "caution": "The crystal's structure or ground state is in some doubt; see the notes after the results.", "structure": {"cell": {"a": 5.971, "c": 12.358}, "sites": [["Ag", "4d", 0, 0.5, 0.25], ["Cd", "2a", 0, 0, 0], ["Sn", "2b", 0, 0, 0.5], ["Se", "8i", 0.2422, 0.2422, 0.376]], "relaxed_in": "r²SCAN+rVV10", "starting_structure": "a calculated one from the Open Quantum Materials Database"}, "values": {"sites": {"Ag": {"Vzz_1e21_V_per_m2": -3.19, "asymmetry": 0.0, "Vzz_axis": "along c"}, "Cd": {"Vzz_1e21_V_per_m2": 3.31, "asymmetry": 0.0}, "Sn": {"Vzz_1e21_V_per_m2": 0.49, "asymmetry": 0.0}, "Se": {"Vzz_1e21_V_per_m2": 25.9, "asymmetry": 0.46}}}, "ground_state": {"method": "r²SCAN+rVV10", "program": "dft", "energy_above_hull_meV_per_atom": 14, "magnetic_order": "none"}, "notes_on_the_results": {"notes": ["By Löwdin's projections, Ag's d orbitals hold 9.89 electrons, and dxy + dx²−y² − (dxz + dyz)/2 − dz² is −0.01, with z along the axis of Vzz. These counts move charge from anions to cations, so they compare only between sites with like neighbours, and to about 0.03 electron. A positive imbalance makes Vzz more positive, but uneven p orbitals, which aren't counted, often outweigh it.", "The remaining notes are on the crystal's structure and ground state.", "Learned potentials relaxed some other structures of this formula and put them higher, and DFT didn't calculate them, so one may still be lower."]}, "run_times": {"this_property": ["r²SCAN+rVV10 single point with electric field gradients (8 atoms, 200 k-points): 19 s on 4 vCPUs (AMD EPYC).", "r²SCAN+rVV10 single point (8 atoms, 200 k-points): 28 s on 4 vCPUs (AMD EPYC).", "Together these used 3.1 vCPU-minutes."]}}